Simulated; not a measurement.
{"formula": "AgCrF4", "space_group": "P2_1/c", "property": "lattice thermal conductivity", "of": {"temperature_K": 300}, "method": {"name": "the phonons' Boltzmann equation with three-phonon, four-phonon and isotope scattering but none by spins, and wave-like tunnelling between branches, on forces from r²SCAN+U", "program": "The DFT code, phono3py 4.13 and FourPhonon 1.3, with our own scripts for the force constants", "known_error": "In our tests near 300 K, some in PBEsol, crystals that were too anharmonic for this method or had imaginary modes came out at 0.3 to 4 times the measured value."}, "notes": ["The crystal is taken as perfectly ordered, and any mixing of its elements on one kind of site, as in a solid solution, would usually lower the conductivity, and greatly if their masses differ widely.", "The forces are those of the ferromagnetic state that was calculated, at 0 K. Heat that the spins carry is left out, and so is their scattering of phonons. That scattering would lower the lattice's part, above all where the spins are disordered. In our test at 300 K, MnF₂, MnO and MnTe, and NiO and Fe₂O₃ with a U, came out at 0.7 to 1.4 times their measured conductivities, but Cr₂O₃ at 3.4 times.", "Wavevectors q are in the reciprocal axes of the conventional cell.", "The remaining notes are on the crystal's structure and ground state.", "In our tests on five chlorides and bromides, the gap in r²SCAN with a U was up to 1.5 eV too narrow. We have tested no fluoride, whose gap may be several eV too narrow.", "r²SCAN+U can choose the wrong magnetic order, or give one to a crystal that really has none."], "caution": "Some of these results are doubtful; see the notes after them.", "structure": {"cell": {"a": 5.975, "b": 4.957, "c": 5.253, "beta": 97.3}, "sites": [["Ag", "2a", 0, 0, 0], ["Cr", "2d", 0.5, 0, 0.5], ["F", "4e", 0.2014, 0.1201, 0.4154], ["F", "4e", 0.4104, 0.8167, 0.7958]], "relaxed_in": "r²SCAN+U (U = 1 eV on Cr)", "starting_structure": "a calculated one, made by putting other elements into a structure from the Materials Project or the Crystallography Open Database and relaxing it with the learned potential PET-OMat"}, "values": {"conductivity_W_per_m_K": null}, "ground_state": {"method": "r²SCAN+U", "program": "dft", "energy_above_hull_meV_per_atom": 13, "magnetic_order": "ferromagnetic", "kind_of_order_is_decided_in_this_method": false}, "notes_on_the_results": {"notes": ["The conductivity isn't settled, since at 300 K the calculated widths of its phonons are on average 19.4% of their frequencies, counting none as over 100%, and we trust this perturbation theory only up to 8%. Without four-phonon scattering, whose calculated rates are unsure once they are so high, the mean width would be 8.4%. The fitted force constants give no imaginary phonon.", "The solution itself came to 1.14 W/(m K), as a mean over directions. That and the figures below may be far off, and count as no values. In our tests, crystals that were too anharmonic mostly came out at 0.4 to 0.9 times their measured conductivities, but CuI at 4 times. The force constants were fitted to the forces in 118 randomly displaced supercells, with Born charges found by perturbation theory with PBEsol+U, on the crystal as relaxed in that, with a U of 2.8 eV on Cr.", "By direction, the solution came to 0.65 W/(m K) along a, 1.34 along b and 1.44 along c.", "The heat capacity is 2.71 MJ/(m³ K). In displacements as large as classical thermal motion's, the cubic forces are 20% of the harmonic ones. The strongest bonds set that figure, which says little of a loosely held atom. Over all the modes, most of which carry little heat, the phonons' widths are on average 19.4% of their frequencies, and would be 8.4% without four-phonon scattering. Four-phonon collisions make 29% of the scattering of those that carry the heat.", "Half of the heat is carried by phonons below 325 cm⁻¹, and nine tenths below 453, in a spectrum that reaches 649. Half is carried by free paths of over 0.87 nm, in modes that hold 7.8% of the heat capacity. Half is carried by phonons that are faster than 2.3 km/s, and half by those that live longer than 0.34 ps. These medians follow whichever modes still carry the heat, so more scattering can raise them. Those figures are of the mean over directions. In the worst one, half of the heat is carried by modes that hold 4.6% of the heat capacity, and the carriers' velocities have a median component that way of 1.1 km/s, and their lifetimes a median of 0.34 ps. In the best, those are 5.7%, 2.1 km/s and 0.34 ps.", "By frequency, in steps of 100 cm⁻¹ from zero, the shares of the heat are 20, 17, 10, 28, 17 and 5%, with 2% above 600. By branch, counted from the lowest at each wavevector, the first 6 carry 0, 1, 2, 4, 6 and 4%, and the other 30 together 84%.", "These are the 8 modes with the largest shares of the heat on this mesh of 729 wavevectors, each with its number of equivalent wavevectors, its frequency, speed and lifetime, and their joint share: branch 5 at q = (0, 0, 1/9), ×2, 33 cm⁻¹, 4.4 km/s, 2.3 ps, 1.1%; branch 5 at q = (0, 1/9, 1/9), ×4, 52 cm⁻¹, 3.6 km/s, 0.80 ps, 0.4%; branch 4 at q = (1/9, 1/9, 2/9), ×4, 48 cm⁻¹, 2.9 km/s, 1.1 ps, 0.3%; branch 26 at q = (4/9, 2/9, −2/9), ×4, 368 cm⁻¹, 4.5 km/s, 0.44 ps, 0.2%; branch 4 at q = (0, 1/9, 2/9), ×4, 46 cm⁻¹, 2.6 km/s, 0.93 ps, 0.2%; branch 27 at q = (4/9, 1/3, 2/9), ×4, 393 cm⁻¹, 4.8 km/s, 0.39 ps, 0.2%; branch 4 at q = (1/9, 0, −1/9), ×2, 34 cm⁻¹, 3.7 km/s, 0.65 ps, 0.2%; branch 27 at q = (1/3, 2/9, 1/3), ×4, 393 cm⁻¹, 4.8 km/s, 0.39 ps, 0.2%. The modes nearest Γ also stand for the longer waves that the mesh misses, so their shares, and those of the lowest frequencies, depend on the mesh. The four-phonon rates are sampled at random, so the lifetime and share of a mode that is scattered mostly that way can be far off.", "It would be 34% higher without four-phonon scattering, the same with one isotope of each element, and 1% lower by relaxation times, which treat every collision as resisting the flow. Tunnelling between modes gives 47% of it, or 0.54 W/(m K), which is left out of the shares of the heat above. In grains of 100 nm, whose walls scatter every phonon, it is 1.14 W/(m K), or 100% as much. That includes 0.54 W/(m K) of tunnelling, which was calculated again with the walls' scattering added to the modes' widths. Of the heat in those grains, tunnelling aside, half is carried below 325 cm⁻¹ and nine tenths below 453, and the lowest three branches carry 3%. With tunnelling, the conductivity within such a grain is 0.65 W/(m K) along a, 1.33 along b and 1.43 along c. Tunnelling isn't calculated again for the mean values without four-phonon scattering and with one isotope of each element, but is held at 0.54 W/(m K).", "By the fitted force constants, the lowest optical mode at Γ is 14 cm⁻¹, with 88% of its kinetic energy on Ag; and the lowest mode of the waves that double the cell, at q = (1/2, 1/2, 1/2), is 9 cm⁻¹, with 99% of its kinetic energy on Ag. Under 40 cm⁻¹ the fit can be off by tens of cm⁻¹, and can hide a weak instability. A mode can be low because its atoms are heavy, so these shares needn't show which atom is held most loosely.", "At 300 K its phonons are strongly damped. Heat then also shifts their frequencies, which is left out, and can change the value by a third or more.", "A separate calculation of its harmonic spectrum, by frozen waves, found no imaginary mode at its own wavevectors.", "The remaining notes are on the crystal's structure and ground state.", "The crystal's relaxation moved far from the starting structure.", "The magnetic order is undecided, since the lowest states are too close to rank with confidence.", "The gap depends on the order: in r²SCAN+U and on the same k-points, another state, with opposed spins and no net moment, has a gap that is 0.44 eV wider."]}, "run_times": {"this_property": ["Drawing of randomly displaced supercells: 1 s on 4 vCPUs (AMD EPYC).", "r²SCAN+U single point, 122 runs (spin-polarised): from 12 s (36 atoms, 18 k-points) to 48 s (60 atoms, 18 k-points) on 16 vCPUs, summing to 48 min.", "PBEsol+U single point, 2 runs (12 atoms, spin-polarised): 14 s (60 k-points) and 32 s (250 k-points) on 4 vCPUs (AMD EPYC).", "PBEsol+U relaxation (12 atoms, 60 k-points, spin-polarised, 6 steps): 25 s on 4 vCPUs (AMD EPYC).", "PBEsol+U single point with band energies, 2 runs (12 atoms, 250 k-points, spin-polarised): 10 s (bands at 21 k-points) and 15 s (bands at 127 k-points) on 16 vCPUs (AMD EPYC).", "PBEsol+U DFPT permittivity and Born charges with their ground state (12 atoms, 160 k-points, further k-points of its own for the field's response, spin-polarised): 45 s on 16 vCPUs (AMD EPYC).", "phono3py and FourPhonon, phonon Boltzmann transport with three-phonon scattering and randomly sampled four-phonon processes, after a fit of force constants to given forces (12 atoms, 729 three-phonon q-points): 7.2 min on 16 vCPUs (AMD EPYC).", "Together these used 15 vCPU-hours."]}}